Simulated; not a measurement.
{"formula": "AgCuCdSnSe4", "space_group": "I-4", "property": "surface energy and work function", "of": {"face": "(1 0 1)", "terminations": ["Se, with Cd at 0.68 Å beneath it as cut", "Cu, with Se at 0.65 Å and Ag at 1.31 Å beneath it as cut"]}, "method": {"name": "r²SCAN+rVV10 on a slab", "program": "dft", "known_error": "In our r²SCAN tests, work functions were 0.2 eV too low on average and up to 0.7 (37 faces of 16 crystals), and five elements' mean surface energies within 21% of measurement; compounds' are untested."}, "notes": ["The surface stress is rough: in our test on one face of a metal, it went from 0.8 to 1.9 N/m with the mesh and the thickness.", "The cut breaks 5.1 Cu–Se (2.42 Å), 2.5 Ag–Se (2.62 Å) and 2.5 Cd–Se (2.64 Å) bonds per nm², for the two new faces together.", "The slab's two sides differ, so its energy and stress are their means, and any pair of numbers is in the order of the terminations.", "The slab is bare and stoichiometric. A learned potential (PET-OMat) chose its cut and starting positions, from which r²SCAN+rVV10 relaxed it, with its middle held. A reconstruction may have been missed, and no other thickness was tried.", "The values leave out spin–orbit coupling.", "The remaining notes are on the crystal's structure and ground state.", "r²SCAN+rVV10 puts Cu's and Ag's filled d levels too high, so such a compound's gap is typically 0.6 to 1.1 eV too narrow, and can close."], "caution": "Some of these results are doubtful; see the notes after them.", "values": {"mean_surface_energy_J_per_m2": 0.46, "work_function_eV": null, "mean_tensile_surface_stress_averaged_over_directions_N_per_m": 0.1, "outer_atoms_move_out_from_slab_middle_A": [{"Se": -0.01}, {"Cu": -1.03}]}, "structure": {"cell": {"a": 5.824, "c": 12.162}, "sites": [["Ag", "2a", 0, 0, 0], ["Cu", "2c", 0, 0.5, 0.25], ["Cd", "2b", 0, 0, 0.5], ["Sn", "2d", 0, 0.5, 0.75], ["Se", "8g", 0.2362, 0.2599, 0.1341]], "relaxed_in": "r²SCAN+rVV10", "starting_structure": "a calculated one from the Open Quantum Materials Database", "slab": {"atoms": 24, "thickness_A": 15.8, "surface_cell": {"a": 5.82, "b": 7.34, "gamma": 113.4}}}, "ground_state": {"method": "r²SCAN+rVV10", "program": "dft", "energy_above_hull_meV_per_atom": 24, "magnetic_order": "none"}, "notes_on_the_results": {"notes": ["The crystal has next to no gap, but the slab has one of 0.34 eV, and its Fermi level is taken at the middle of that. So its levels are unreliable, and aren't given as values.", "Relaxing moves Cu atoms by up to 1.2 Å, so the values are of a face that has rearranged, and may no longer end as it was cut.", "Another cut of this face gives 0.5 J/m², as the mean of its two sides."]}, "run_times": {"this_property": ["The learned potential PET-OMat, first guess at the structure, which DFT may not use (8 atoms): 9 s on 4 vCPUs (AMD EPYC).", "The learned potential PET-OMat, screening and relaxations of candidate slabs, 3 runs (at most 112 atoms): from 82 s (1 face) to 6.7 min (14 faces) on 16 vCPUs, summing to 9.8 min.", "r²SCAN+rVV10 relaxation in a fixed cell, 5 runs (cell with vacuum): from 2.3 min (24 atoms, 35 k-points, 7 steps) to 10 min (48 atoms, 28 k-points, 12 steps) on 16 vCPUs (AMD EPYC), summing to 25 min.", "r²SCAN+rVV10 single point, 10 runs: from 33 s (8 atoms, 1,024 k-points) to 4.5 min (48 atoms, 50 k-points, cell with vacuum) on 16 vCPUs (AMD EPYC), summing to 22 min.", "r²SCAN+rVV10 single point with band energies, 2 runs (cell with vacuum): 3.2 min (24 atoms, 80 k-points, bands at 29 k-points) and 4.5 min (48 atoms, 40 k-points, bands at 17 k-points) on 16 vCPUs (AMD EPYC).", "Together these used 17 vCPU-hours.", "These runs were for 5 cuts of its faces together."]}}